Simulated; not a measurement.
{"formula": "LaFe4Sn6", "space_group": "I-42m", "property": "magnetic ground state among collinear orders", "method": {"name": "r²SCAN", "program": "dft", "known_error": "On metals of V to Ni other than oxides and halides in our tests, it told rightly whether a magnet has a net moment or is an antiferromagnet in 82 of 96, made strong magnets' net moments 14% too large on average, and gave moments to 13 of 22 that have no magnetic order. Its competing phases and elements may have used any of our builds. Put on one zero, their energies agreed within 0.13 meV per atom in nine of ten, but about one magnetic run in fifty ended in another state."}, "notes": ["The moments are spins alone, and a site's is that within a sphere whose radius is about 0.4 of its atom's shortest bond.", "A label such as Sn2 counts that element's sites, in the structure's order.", "The values with spin–orbit coupling rest on a further run, with no atom moved and the spins started along c. All the others leave it out.", "The polarisation is averaged over about 0.1 eV.", "Moments that are too large can reverse the polarisation's sign, as they do in iron.", "r²SCAN puts the magnetic metals Cr, Fe and Co too low in energy beside many of their compounds, so one that has been made can seem unstable, most of all where that element is among its competing phases. r²SCAN puts grey tin, the reference for Sn, about 0.1 eV per atom too far below white tin, the metal (against the real difference in Mehl et al., arXiv:2010.07168). So a metal's formation energy can be about 0.1 eV too high for each Sn atom, as our fit to measured intermetallics also finds, with a wide scatter. That changes its energy above the hull only where elemental Sn is a competing phase.", "In our tests r²SCAN made most magnetic metals' net moments too large, a few by over half. A weak moment can be several times too large, and even a large one may not be real."], "caution": "Some of these results are doubtful; see the notes after them.", "structure": {"cell": {"a": 7.01, "c": 9.464}, "sites": [["La", "2a", 0, 0, 0], ["Fe", "8i", 0.1465, 0.1465, 0.4336], ["Sn", "4c", 0, 0.5, 0], ["Sn", "8i", 0.1983, 0.1983, 0.7122]], "relaxed_in": "r²SCAN", "starting_structure": "a guess, made by putting other elements into another crystal's structure, and relaxing or resizing it with learned potentials"}, "values": {"magnetic_order": "ferromagnetic", "kind_of_order_is_decided_in_this_method": true, "net_moment_μB_per_formula_unit": 9.7, "magnetisation_T": 0.49, "site_moments_μB": {"La": -0.06, "Fe": 2.62, "Sn2": -0.04}, "spin_polarisation_at_fermi_level_percent": 2, "with_spin_orbit": {"sizes_of_spin_moments_μB": {"Fe": 2.62}, "net_spin_moment_μB_per_formula_unit": 9.74}, "without_it_on_the_same_k_points": {"sizes_of_spin_moments_μB": {"Fe": 2.62}, "net_spin_moment_μB_per_formula_unit": 9.74}, "list_of_orders": [{"order": "parallel spins", "energy_meV_per_magnetic_atom": 0}, {"order": "spins opposed in none of the Fe–Fe pairs at 2.41 Å, all at 5.11 Å and half at 5.15 Å", "energy_meV_per_magnetic_atom": 55}, {"order": "spins opposed in none of the Fe–Fe pairs at 2.41 Å, none at 5.11 Å and all at 5.15 Å", "energy_meV_per_magnetic_atom": 68}, {"order": "spins opposed in half of the Fe–Fe pairs at 2.41 Å, half at 5.11 Å and half at 5.15 Å", "energy_meV_per_magnetic_atom": 178}, {"order": "spins opposed in all of the Fe–Fe pairs at 2.41 Å, all at 5.11 Å and 2/3 at 5.15 Å", "energy_meV_per_magnetic_atom": 334}]}, "ground_state": {"method": "r²SCAN", "program": "dft", "energy_above_hull_meV_per_atom": 137}, "notes_on_the_results": {"notes": ["By their coarse meshes of k-points, the list's energies can be several meV off.", "This is the lowest state found from ten collinear starts. The list's distances and energies, per Fe, are from rougher runs with fewer k-points, on the structure relaxed from parallel spins. With the two compared states relaxed and with the full k-points, the best other state lies 26 meV per Fe higher. The list leaves out further states, from +183 up.", "The best other state, which lay at +55 meV per Fe in the rougher runs, has relaxed into a structure that differs from the ground state's by a strain of up to 3.6% and shifts of up to 0.12 Å. A start with parallel spins that is relaxed from there reaches no clearly lower form."]}}